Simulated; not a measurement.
{"formula": "RbSbBrF3", "space_group": "P-1", "property": "point defect", "of": {"defect": "interstitial F"}, "method": {"name": "r²SCAN supercell at one k-point, searched from several starting structures in PBEsol, corrected for its size, and set against HSE06's band edges", "program": "VASP 6.6.1, with our DFT code for the band edges and the permittivity, and pydefect 0.10.1 for the correction"}, "notes": ["Charges from +3 to −1 were calculated, in a supercell of 48 atoms whose images lie 9.8 Å apart. There, at one mean-value k-point, away from Γ, VASP relaxed 15 defect structures with PBEsol, and then, with r²SCAN, the best at each charge that the defect held. A relaxation stops, often at its first step in the second functional, once it is predicted to gain under 4 meV more in the first or 8 meV in the second, and that gain is counted. One that runs out of steps may have up to 50 meV left. The size correction (after Kumagai and Oba) uses a static permittivity of 5.6 to 10.1 by axis.", "The band edges are HSE06's, by our DFT code, 4.8 eV apart. Aligned by the mean electrostatic potential, HSE06's valence-band top lies 0.40 eV below r²SCAN's, and its conduction-band bottom 0.19 eV above r²SCAN's, whose gap is 4.18 eV with the supercell's settings. These values leave out spin–orbit coupling, which narrows the ground state's gap by 0.08 eV. Unless it is said below, a deep level stays put while those edges move, so its depth changes by that edge's shift.", "Each charge's spin was chosen at a k-point that splits degenerate levels, and in PBEsol unless another came close there, so a higher one may be the true one. Only its likeliest places were calculated, so a lower one may have been missed. Only the nearest neighbours are listed, so longer bonds may be left out.", "The remaining notes are on the crystal's structure and ground state.", "The gap of a halide in r²SCAN is typically 25 to 35% too narrow, by our tests."], "caution": "Some of these results are doubtful; see the notes after them.", "structure": {"cell": {"a": 4.494, "b": 7.7, "c": 8.97, "alpha": 110.45, "beta": 100.04, "gamma": 104.07}, "sites": [["Rb", "2i", 0.0148, 0.189, 0.3504], ["Sb", "2i", 0.314, 0.6608, 0.2078], ["Br", "2i", 0.437, 0.2675, 0.0714], ["F", "2i", 0.2209, 0.2584, 0.6988], ["F", "2i", 0.305, 0.6232, 0.415], ["F", "2i", 0.3962, 0.9446, 0.3189]], "relaxed_in": "r²SCAN", "starting_structure": "a measured one from the Crystallography Open Database"}, "values": {"stable_charges": null, "transition_levels": null, "formation_energy_with_fermi_level_at_valence_band_top_eV": null, "formation_energy_with_fermi_level_in_mid_gap_eV": null}, "ground_state": {"method": "r²SCAN", "program": "our DFT code", "energy_above_hull_meV_per_atom": 0, "magnetic_order": "none"}, "notes_on_the_results": {"notes": ["The defect's levels aren't settled, since at a charge of +3 the whole cell rearranged. Started from the same rearrangement, the perfect supercell gains nothing that matters in PBEsol, so the rearrangement is the defect's own, and reaches too far for this cell.", "The study goes on without counting those runs of the defect, so none of the numbers below is settled. That leaves no calculated state at a charge of +3, though one there may be stable. It may lie far lower, so any formation energy below may be far too high, and any charge beyond those that were calculated is a guess. As the Fermi level rises through the gap, the defect's charge goes from +2 to +1, then 0, then −1. (+2/+1) lies 0.07 eV above the valence-band top and 4.70 eV below the conduction-band bottom. (+1/0) isn't settled: it comes out 0.96 eV above the valence-band top and 3.81 eV below the conduction-band bottom, but would move towards the trapped hole's level by as much as that one is too deep. The crossing (+1/−1) doesn't depend on that, and lies 1.32 eV above the valence-band top. (0/−1) lies 1.68 eV above the valence-band top and 3.10 eV below the conduction-band bottom: its hole traps itself on and around one Sb (one with 2 Br and 3 F neighbours). That comes from the closed shell's own orbital, counted from the band edge, which avoids the self-interaction that spreads such a carrier. This level moves with that edge, so HSE06's shift is no part of its depth. In our tests a carrier that spreads this far over its neighbours came out 0.2 to 0.3 eV too deep in a cell of the usual size. A missing state could only deepen the acceptor level.", "At a charge of −1, it has 1 Sb at 2.02 Å, 1 F at 2.40 Å and 2 Rb at 2.83 to 2.85 Å, and one F atom has moved 1.2 Å away from it. At a charge of +1, it has 1 Sb at 1.88 Å. At a charge of +2, with one unpaired electron and 71% of the atoms' spin on one Sb and two Br, it has 2 Sb at 1.95 to 2.28 Å. At a charge of 0 the defect has the trapped hole. 32% of its orbital is on one Sb, with 47% in all on two Br and 15% in all on two F nearby. The Sb's 3 bonds to F, of 1.97 to 2.01 Å, shorten by 0.05 Å, and its 2 bonds to Br, of 2.87 to 2.97 Å, shorten by between 0.21 and 0.25 Å. The Sb moves 0.20 Å relative to those neighbours.", "Formation energy, not settled: 0.73 eV with the Fermi level in mid-gap (0.41 eV at the valence-band top and −1.65 eV at the conduction-band bottom), under the conditions of growth that favour the defect most, with a chemical potential, counted from the element at 0 K, of −3.31 eV for F, in equilibrium with Br₂ gas at 1000 K and 1 bar and solid RbSbF₄ (structure by analogy). Under the conditions that favour it least, it costs 0.10 eV more. Where the energy is below zero, the defect would form until it had moved the Fermi level.", "At a charge of 0 the defect can capture an electron from the conduction-band bottom, which frees 3.10 eV. Its luminescence isn't settled, since its levels aren't, so these numbers are only for information. The atoms then move, by 5.8 amu^½ Å in mass-weighted distance, and give 1.07 eV to phonons, so the emission peaks at 2.02 eV. Of that relaxation, 0.39 eV is the correction for the cell's size, mostly for the ions' polarisation beyond it. The motion and its forces are only those within the cell. By the forces that set off that motion, the phonons' mean energy is 39 meV, and so the Huang–Rhys factor is 27. That makes the band 0.48 eV wide at half its height in the cold, and 0.60 eV at 300 K. The two states' parabolas cross 0.95 eV up, which is the classical barrier to capture without light. Any error in HSE06's gap passes into these energies.", "At a charge of +3 and +1 at least one starting structure didn't settle, or rearranged the whole cell, and is left out. That near the valence-band top, and at so high a charge, (+2/+1) may not lie in the gap at all, given the error of the correction for the cell's size.", "These further numbers aren't settled. A state at a charge of +3 isn't counted, since the whole cell rearranged. If it is counted, then by r²SCAN's own states, at +3, +2, +1, 0 and −1, without the trapped one, (+3/+1) lies 0.39 eV above the valence-band top."], "on_the_method": {"known_error": "This sort of defect wasn't checked systematically, but donors' levels deeper than 0.1 eV were 0.4 eV from measured ones on average, and anion vacancies' 0.6 eV; formation energies were 0.5 eV off for Schottky and Frenkel pairs, nearly all in halides, and a like calculation of neutral oxygen vacancies was 0.8 eV off."}}, "run_times": {"this_property": ["Our DFT code, r²SCAN single point (12 atoms, 45 k-points): 10 s on 4 vCPUs (Intel Xeon).", "Our DFT code, r²SCAN single point (12 atoms, 168 k-points): 9 s on 16 vCPUs (AMD EPYC).", "Our DFT code, HSE06 single point with band energies (12 atoms, 24 k-points, bands at 5 k-points): 96 s on 16 vCPUs (AMD EPYC).", "Our DFT code, r²SCAN single point with band energies (12 atoms, 84 k-points, bands at 4 k-points): 15 s on 4 vCPUs (Intel Xeon).", "Our DFT code, r²SCAN DFPT Γ-point phonons, permittivity and Born charges with their ground state (12 atoms, 45 k-points, further k-points of its own for the field's response): 31 s on 16 vCPUs (AMD EPYC).", "pydefect, finite-size charge corrections, 30 runs: 2 to 3 s each on 4 vCPUs (AMD EPYC), summing to 65 s.", "Its runs, timed or not, include those on the perfect crystal, and any on an element, but not those behind its hull of competing phases."]}}